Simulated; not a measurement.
{"formula": "ScAg2Zn", "space_group": "I-4m2", "property": "orbital make-up of the electronic states", "method": {"name": "r²SCAN, with Löwdin's projections of the states", "program": "our DFT code", "known_error": "In our tests on 61 crystals, our DFT code and VASP agreed within 0.05 eV on a centre and 1 point on a share nine times in ten, but another choice of orbitals often changes a share by 10 to 60% of itself, and typically moves a centre by 0.1 eV, or by 0.3 for an early metal's d and 0.7 for a metal's p."}, "notes": ["Our DFT code projects the states on free atoms' orbitals, made orthogonal by Löwdin's method, and our own script averages over energy, so counts and shares are approximate.", "A shell's centre is the mean energy of the middle 80% of its filled states, over all its element's atoms, and its marks are the means around their 10% and 90% points. Its count includes its share of the bonds, so a formally empty shell has one too.", "In our tests against measurement (in arXiv:1505.05245 and arXiv:2007.11150), r²SCAN put the d states of Zn and Cd 1.6 to 3.2 eV too high.", "Energies are from the Fermi level, and states are counted down to −12 eV, or −17 for Sc 3d and Zn 3d. A shell may have gaps between its marks, so its centre is a mean and needn't be a level. Weight in a distant band can pull a mark far out, and the centre too.", "Densities of states are of both spins, and are converged to about 5%, except beside narrow peaks and in dips. Those at the Fermi level are averaged over about 0.1 eV, so beside a steep edge they take in its tail.", "The rest of the states lies in shells that aren't named, such as most elements' outer s, or in no orbital, as between the atoms. Most metals' empty p shells aren't projected on, so their neighbours' counts and shares take in part of that weight.", "The d shell of Sc is wide enough to take in part of the neighbours' states, so its weight in the filled states and at the Fermi level can be too high."], "values": {"filled_shells": {"Sc 3d": {"electrons_per_atom": 2.1, "centre_eV": -1.96, "lower_mark_eV": -5.9, "upper_mark_eV": -0.2}, "Ag 4d": {"electrons_per_atom": 9.8, "centre_eV": -5.24, "lower_mark_eV": -6.2, "upper_mark_eV": -4.2}, "Zn 3d": {"electrons_per_atom": 10.0, "centre_eV": -7.56, "lower_mark_eV": -7.6, "upper_mark_eV": -7.2}}, "states_at_the_fermi_level_per_eV_per_atom": 0.48, "mean_states_per_eV_per_atom_in_ranges_from_the_fermi_level": {"−1.5 to 0 eV": 0.42, "−0.3 to 0 eV": 0.43, "0 to 0.3 eV": 0.58, "0 to 1.5 eV": 0.57}, "shares_at_the_fermi_level_percent": {"Sc 3d": 56, "Ag 4d": 5, "the rest": 38}, "states_at_the_fermi_level_per_eV_per_atom_of_its_element": {"Sc 3d": 1.07, "Ag 4d": 0.048, "Zn 3d": 0.008}}, "structure": {"cell": {"a": 4.309, "c": 7.528}, "sites": [["Sc", "2a", 0, 0, 0], ["Ag", "2b", 0, 0, 0.5], ["Ag", "2c", 0, 0.5, 0.25], ["Zn", "2d", 0, 0.5, 0.75]], "relaxed_in": "r²SCAN", "starting_structure": "a calculated one from the Alexandria database"}, "ground_state": {"method": "r²SCAN", "program": "our DFT code", "energy_above_hull_meV_per_atom": 81, "magnetic_order": "none"}, "notes_on_the_results": {"notes": ["Within 1.5 eV of the Fermi level the density of states, per eV and atom and averaged over about 0.1 eV, is highest (1.04) at the upper end of that range. Within 1.5 eV of the Fermi level it is lowest (0.30) at +0.75 eV.", "The remaining notes are on the crystal's structure and ground state.", "Another structure of this formula, one built by analogy with a form of ScMgAg₂, in space group Fm-3m, lies 17 meV per atom below the crystal."]}, "run_times": {"this_property": ["Our DFT code, r²SCAN single point with density of states (4 atoms, 10×10×10 k-mesh, 18×18×18 k-mesh for the density of states): 41 s on 4 vCPUs (Intel Xeon)."]}}